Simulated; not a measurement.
{"series": "Au on C's site in different crystals, at a charge of +1, as a scatterer of heat", "what_changes": "the host, in order of its own conductivity", "about": "These values are gathered from the members' own records, and the series may have further members that aren't given here. A pair of members is compared in the methods that have both. The methods disagree on it if two put it in opposite orders, each by more than any stated margin, and it's otherwise too close to tell if one is within that margin. Signs are counted likewise. A percentage is null where the mean size is within the margin. Agreement between methods doesn't show that they're right.", "quantities": [{"quantity": "the thermal resistivity that 1e20 defects per cm³ add at 300 K, in m K/kW", "methods_and_checks": ["Each value is from VASP's force constants in that method, our T-matrix for one defect, and phono3py's Boltzmann equation, with our own sum over the three lowest branches. HSE06 and PBEsol take part of their force constants from r²SCAN, so the three aren't independent. Scattering by free carriers is left out, and for dopants that give them the measured added resistivity is typically four times r²SCAN's. For other impurities r²SCAN's is typically off by a factor of 1.6, either way. Both missed our pass mark of 1.5. Defects nearly always lower the conductivity, so the tally of signs says little here."], "members": [{"member": "4H-SiC", "note": "It's rough in every method, for a reason that its own record gives. It's at 2b (0.3333, 0.6667, 0.4381).", "r²SCAN": 10.9, "HSE06": 10.2, "PBEsol": 10.1}, {"member": "3C-SiC", "note": "It's rough in r²SCAN and HSE06, for a reason that its own record gives.", "r²SCAN": 5.78, "HSE06": 5.77}], "agreement": {"all methods": {"on_each_member's_sign": {"agree": 2, "disagree": 0}, "on_each_pair's_order": {"agree": 1, "disagree": 0}}, "HSE06 against r²SCAN": {"on_each_member's_sign": {"agree": 2, "disagree": 0}, "on_each_pair's_order": {"agree": 1, "disagree": 0}, "mean_difference": -0.355, "mean_absolute_difference_as_percent_of_the_mean_size": 4.3, "mean_absolute_difference_in_changes_between_members_as_percent_of_their_mean_size": 13.5}}}, {"quantity": "the fall in the conductivity, as a mean over directions, at 300 K with 1e20 defects per cm³, in per cent", "methods_and_checks": ["Each value is from VASP's force constants in that method, our T-matrix for one defect, and phono3py's Boltzmann equation, with our own sum over the three lowest branches. HSE06 and PBEsol take part of their force constants from r²SCAN, so the three aren't independent. Scattering by free carriers is left out, and for dopants that give them the measured added resistivity is typically four times r²SCAN's. For other impurities r²SCAN's is typically off by a factor of 1.6, either way. Both missed our pass mark of 1.5. Defects nearly always lower the conductivity, so the tally of signs says little here."], "members": [{"member": "4H-SiC", "note": "It's rough in every method, for a reason that its own record gives. It's at 2b (0.3333, 0.6667, 0.4381).", "r²SCAN": 81.8, "HSE06": 82.2, "PBEsol": 80.7}, {"member": "3C-SiC", "note": "It's rough in r²SCAN and HSE06, for a reason that its own record gives.", "r²SCAN": 73.4, "HSE06": 74.9}], "agreement": {"margin": 1.0, "all methods": {"on_each_member's_sign": {"agree": 2, "disagree": 0}, "on_each_pair's_order": {"agree": 1, "disagree": 0}}, "HSE06 against r²SCAN": {"on_each_member's_sign": {"agree": 2, "disagree": 0}, "on_each_pair's_order": {"agree": 1, "disagree": 0}, "mean_difference": 0.95, "mean_absolute_difference_as_percent_of_the_mean_size": 1.2, "mean_absolute_difference_in_changes_between_members_as_percent_of_their_mean_size": 13.1}}}, {"quantity": "the guest's mean stiffness against being moved alone, as a change in per cent from that of the atom that it replaces", "methods_and_checks": ["Each value is from VASP's force constants in that method, our T-matrix for one defect, and phono3py's Boltzmann equation, with our own sum over the three lowest branches. HSE06 and PBEsol take part of their force constants from r²SCAN, so the three aren't independent. Scattering by free carriers is left out, and for dopants that give them the measured added resistivity is typically four times r²SCAN's. For other impurities r²SCAN's is typically off by a factor of 1.6, either way. Both missed our pass mark of 1.5."], "members": [{"member": "4H-SiC", "note": "It's rough in every method, for a reason that its own record gives. It's at 2b (0.3333, 0.6667, 0.4381).", "r²SCAN": -18.0, "HSE06": -21.0, "PBEsol": -22.0}, {"member": "3C-SiC", "note": "It's rough in r²SCAN and HSE06, for a reason that its own record gives.", "r²SCAN": -33.0, "HSE06": -36.0}], "agreement": {"margin": 2.0, "all methods": {"on_each_member's_sign": {"agree": 2, "disagree": 0}, "on_each_pair's_order": {"agree": 1, "disagree": 0}}, "HSE06 against r²SCAN": {"on_each_member's_sign": {"agree": 2, "disagree": 0}, "on_each_pair's_order": {"agree": 1, "disagree": 0}, "mean_difference": -3.0, "mean_absolute_difference_as_percent_of_the_mean_size": 11.8, "mean_absolute_difference_in_changes_between_members_as_percent_of_their_mean_size": 0.0}}}]}